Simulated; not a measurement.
{"formula": "SrV2O4", "space_group": "Pmmn", "property": "dielectric response", "method": {"name": "r²SCAN+U (U = 1 eV on V) finite displacements for the vibrations and the Born charges, by forces and Berry phases, and HSE06 perturbation theory for the electronic permittivity, at 0 K, in its magnetic order", "program": "dft", "known_error": "In our tests of this method on magnetic insulators in which HSE06 gave a value, most of them with a U, the electronic permittivity was typically 5% from the measured one (12 crystals, whose mean errors reached 10%), and the static one typically 7% (15, many measured at room temperature, whose mean errors reached 21%)."}, "notes": ["Perturbation theory here doesn't take r²SCAN with spin, so the electronic permittivity is HSE06's, on the same structure.", "The indices and the reflectance, at normal incidence, hold well below the gap and above the vibrations, and the polarisability is by Clausius and Mossotti's relation. A single permittivity is a mean over directions, and the single index and the reflectance follow from the mean electronic permittivity. The principal indices are listed lowest first, and the birefringence is their spread.", "Tensors have x along a and y in the plane of a and b, and a Born tensor is that of the atom at its site's listed position, with a row for each direction of the field. An element's sites are numbered in the structure's order.", "The listed frequencies are harmonic, at Γ and transverse, with each degenerate set given once, and a negative one is imaginary. Stability away from Γ wasn't calculated.", "The remaining notes are on the crystal's structure and ground state.", "In our tests on oxides, the gap in r²SCAN with a U missed measured ones by 0.5 eV on average, and was about as often too wide as too narrow.", "r²SCAN+U can choose the wrong magnetic order, or give one to a crystal that really has none."], "caution": "Some of these results are doubtful; see the notes after them.", "values": {"static_permittivity": null, "electronic_permittivity": 4.09, "ionic_permittivity": null, "refractive_index": 2.02, "principal_refractive_indices": [1.862, 2.053, 2.139], "birefringence": 0.277, "reflectance_below_the_gap": 0.114, "electronic_polarisability_Å3_per_formula_unit": 10.9, "static_permittivity_tensor": null, "electronic_permittivity_tensor": [[4.57, 0, 0], [0, 3.47, 0], [0, 0, 4.22]], "born_charges_e": [{"site": "Sr1", "mean": 2.71, "tensor": [[1.99, 0, 0], [0, 3.96, 0], [0, 0, 2.19]]}, {"site": "Sr2", "mean": 2.7, "tensor": [[2.04, 0, 0], [0, 3.98, 0], [0, 0, 2.08]]}, {"site": "V1", "mean": 3.02, "tensor": [[4.23, 0.12, 0.29], [0.04, 1.6, -0.15], [-0.14, -0.34, 3.25]]}, {"site": "V2", "mean": 3.18, "tensor": [[3.95, 0, 0], [0, 1.54, -0.24], [0, 0.18, 4.06]]}, {"site": "O1", "mean": -2.34, "tensor": [[-2.53, 0, 0], [0, -1.69, -0.12], [0, -0.3, -2.8]]}, {"site": "O2", "mean": -2.15, "tensor": [[-2.63, 0, 0], [0, -1.75, -0.29], [0, -0.41, -2.05]]}, {"site": "O3", "mean": -2.21, "tensor": [[-2.51, -0.01, 0.03], [-0.07, -1.84, -0.12], [-0.08, -0.08, -2.29]]}], "infrared_active_frequencies_cm-1": [-173, -130, 79, 99, 126, 135, 140, 169, 196, 200, 216, 219, 257, 260, 270, 317, 318, 338, 386, 387, 393, 400, 409, 418, 419, 461, 468, 476, 485, 492, 529, 530, 531, 558, 564, 646], "permittivity_that_each_adds": null, "other_optical_frequencies_cm-1": [51, 79, 102, 144, 148, 153, 185, 215, 223, 237, 242, 248, 255, 258, 312, 315, 337, 340, 343, 370, 375, 375, 376, 379, 385, 392, 397, 411, 415, 417, 417, 420, 433, 438, 464, 474, 475, 483, 505, 556, 558, 576, 577, 608, 609], "highest_polar_longitudinal_frequency_cm-1": 681}, "structure": {"origin_choice": 2, "cell": {"a": 5.91, "b": 11.706, "c": 5.219}, "sites": [["Sr", "2a", 0.25, 0.25, 0.1499], ["Sr", "2b", 0.25, 0.75, 0.4486], ["V", "4c", 0, 0, 0], ["V", "4e", 0.25, 0.0075, 0.5067], ["O", "4e", 0.25, 0.0929, 0.8407], ["O", "4e", 0.25, 0.5843, 0.1692], ["O", "8g", 0.0022, 0.5967, 0.6581]], "relaxed_in": "r²SCAN+U (U = 1 eV on V)", "starting_structure": "a guess, made by putting other elements into another crystal's structure, and relaxing or resizing it with learned potentials"}, "ground_state": {"method": "r²SCAN+U", "program": "dft", "energy_above_hull_meV_per_atom": 0, "magnetic_order": "antiferromagnetic"}, "notes_on_the_results": {"notes": ["The static permittivity is too unsure to count as a result. A vibration at Γ is imaginary, at 173i cm⁻¹, so in r²SCAN+U the crystal would distort, unless zero-point motion or heat holds it. The ions' response holds only at a minimum. Moving the atoms along the vibration at 173i cm⁻¹ would lower the space group to Pmn2_1. From the electrons and the real vibrations alone, the static permittivity would be 14.1 along a, 7.93 along b and 11.5 along c, with a mean of 11.2.", "The lowest optical vibration's kinetic energy is 62% O and 32% V, and the highest one's 70% O and 30% V.", "By site, the lowest vibration's kinetic energy is 26% O2, 22% V1, 19% O3, 17% O1 and 11% V2.", "Where the gap without exact exchange is narrow or closed, as it is here, HSE06's electronic permittivity can be far off.", "The structure's symmetry forbids piezoelectricity.", "For comparison, the crystal was relaxed again and calculated wholly in PBEsol, with a U of 2.4 eV on V. Its volume there is 1.6% smaller. That gives a mean electronic permittivity of 5.30 and a static one of 13.0, with the lowest vibration at 50 cm⁻¹. That relaxation, and any run in PBEsol with phonons or Berry phases, count in this record's times, but not in its values."]}, "run_times": {"this_property": ["r²SCAN+U finite-difference Γ-point phonons with their ground state (28 atoms, 64 k-points, spin-polarised): 87 min on 16 vCPUs (AMD EPYC).", "r²SCAN+U single point with Berry-phase polarisation, 28 runs (28 atoms, 196 k-points, spin-polarised): 3.4 to 12 min each on 16 vCPUs (AMD EPYC), summing to 3.5 h.", "HSE06 single point (28 atoms, 24 k-points, spin-polarised): 8.4 min on 16 vCPUs (AMD EPYC).", "HSE06 DFPT permittivity and Born charges with their ground state (28 atoms, 24 k-points, spin-polarised): 69 min on 32 vCPUs (AMD EPYC).", "PBEsol+U single point, 2 runs (28 atoms, 24 k-points, spin-polarised): 27 to 28 s each on 4 vCPUs (AMD EPYC).", "PBEsol+U single point (28 atoms, 120 k-points, spin-polarised): 22 s on 16 vCPUs (AMD EPYC).", "PBEsol+U search for the lowest filling of the orbitals (28 atoms, 8 k-points, spin-polarised, light settings): 77 s on 4 vCPUs (AMD EPYC).", "PBEsol+U relaxation (28 atoms, 24 k-points, spin-polarised, 6 steps): 19 s on 16 vCPUs (AMD EPYC).", "PBEsol+U single point with band energies, 2 runs (28 atoms, 120 k-points, spin-polarised): 41 s (bands at 71 k-points) and 68 s (bands at 20 k-points) on 16 vCPUs.", "PBEsol+U DFPT Γ-point phonons, permittivity and Born charges with their ground state (28 atoms, 64 k-points, 64-point k-mesh for the field's response in a reduced basis, spin-polarised): 2.1 h on 16 vCPUs (AMD EPYC).", "Together these used 153 vCPU-hours."]}}